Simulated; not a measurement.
{"formula": "CsGdMnO3", "space_group": "Cmcm", "property": "magnetic ground state among collinear orders", "method": {"name": "r²SCAN+U (U = 1.7 eV on Mn)", "program": "dft", "known_error": "On oxides and halides with a U in our tests, it told rightly whether a magnet has a net moment or is an antiferromagnet in 158 of 184, missed measured ordered moments by 0.3 μB on average, and gave an order to 10 of 11 that really have none. Its competing phases and elements may have used any of our builds. Put on one zero, their energies agreed within 0.13 meV per atom in nine of ten, but about one magnetic run in fifty ended in another state."}, "notes": ["The moments are spins alone, and a site's is that within a sphere whose radius is about 0.4 of its atom's shortest bond.", "A label such as O1 counts that element's sites, in the structure's order.", "In our tests on oxides, the gap in r²SCAN with a U missed measured ones by 0.5 eV on average, and was about as often too wide as too narrow."], "caution": "Some of these results are doubtful; see the notes after them.", "values": {"magnetic_order": "antiferromagnetic", "kind_of_order_is_decided_in_this_method": true, "net_moment_μB_per_formula_unit": 0.0, "site_moments_μB": {"Gd": [6.85, -6.85], "Mn": [3.83, -3.83], "O1": [0.13, -0.13], "O2": [0.06, -0.06]}, "list_of_orders": [{"order": "the ground state's order (spins opposed in none of the Mn–Mn pairs at 3.64 Å, none at 5.05 Å, all at 7.08 Å, all of the Gd–Mn pairs at 3.11 Å and none at 6.39 Å)", "energy_meV_per_magnetic_atom": -42}, {"order": "Gd opposed to Mn (spins opposed in none of the Mn–Mn pairs at 3.64 Å, none at 5.05 Å, none at 7.08 Å, all of the Gd–Mn pairs at 3.11 Å and all at 6.39 Å)", "energy_meV_per_magnetic_atom": -42}, {"order": "spins opposed in all of the Mn–Mn pairs at 3.64 Å, none at 5.05 Å, half at 7.08 Å, half of the Gd–Mn pairs at 3.11 Å and half at 6.39 Å", "energy_meV_per_magnetic_atom": -37}, {"order": "parallel spins", "energy_meV_per_magnetic_atom": 0}]}, "structure": {"cell": {"a": 3.635, "b": 13.737, "c": 9.34}, "sites": [["Cs", "4c", 0, 0.29, 0.25], ["Gd", "4a", 0, 0, 0], ["Mn", "4c", 0, 0.567, 0.25], ["O", "4c", 0, 0.9802, 0.25], ["O", "8f", 0, 0.3978, 0.5469]], "relaxed_in": "r²SCAN+U (U = 1.7 eV on Mn)", "starting_structure": "a calculated one from the Open Quantum Materials Database"}, "ground_state": {"method": "r²SCAN+U", "program": "dft", "energy_above_hull_meV_per_atom": 54}, "notes_on_the_results": {"notes": ["By their coarse meshes of k-points, the list's energies can be several meV off.", "In a separate calculation of its elastic constants at 0 K, a strain lowered the structure's energy, so it came out mechanically unstable. These values are for it undistorted.", "Mn spins are parallel out to 6.20 Å, and opposed in all of the Mn–Mn pairs at 7.10 Å and in none at 7.27 Å. Gd spins are parallel out to 5.92 Å, and opposed in all of the Gd–Gd pairs at 7.11 Å and in none at 7.27 Å. The spins form alternating (100) layers, 1.8 Å apart.", "This is the lowest state found from 11 collinear starts. The list's distances and energies, per Gd or Mn atom, are from rougher runs with fewer k-points, on the structure relaxed from parallel spins. With the two compared states relaxed and with the full k-points, this state lies 43 meV per Gd or Mn atom below parallel spins. The list leaves out further states, from −37 up."]}}